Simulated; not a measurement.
{"molecule": "C2H2", "what": "The cross section and rate for the ionisation of acetylene by electrons, with its polarisability, in the gas", "formula": "C2H2", "smiles": "C#C", "about": "Each species is calculated as one molecule in vacuum, in its lowest form found. Molecules are chosen to fill series, and some have never been made.", "series": ["The ions of the acetylenes HC≡CX, in the gas", "The ions of unsaturated hydrocarbons, in the gas"], "method": {"structure": "The lowest form found of the neutral, a singlet, from starts that the learned potential OrbMol-v2 proposed. It was relaxed in ωB97X-D3(BJ), in PySCF.", "cross_section": "The binary-encounter-Bethe (BEB) model of Kim and Rudd (Phys. Rev. A 50, 3954), a formula with no fitted constant, on the binding and kinetic energies of Hartree–Fock orbitals from PySCF 2.15.1. Those are in def2-TZVP. The level with the largest share (100%) of the orbital that ωB97X-D3(BJ)'s ion lacks is moved to ωB97M-V's vertical ionisation energy, as is any that lies above that, and the others keep Hartree–Fock's energies, which are often too deep. The rates depend strongly on those levels, so they're rougher than the peak. It's the total over all the ions that a collision gives, but leaves out excitation followed by autoionisation. Orbitals of like energies are listed together.", "on_G₀W₀'s_levels": "The same sum, on ωB97X-D3(BJ)'s orbitals in that basis, with their binding energies from PySCF's G₀W₀ (density-fitted, by analytic continuation), and with no level moved. Each estimates a band of the photoelectron spectrum, without spin–orbit coupling, though beyond about 20 eV a real band often breaks up into satellites. Levels that DFT puts deeper than 40 eV only keep DFT's energies, and are marked so. A level's make-up is Löwdin's, in the free atoms' orbitals.", "dipole_and_polarisability": "ωB97M-V without its VV10 term, in PySCF, with all electrons in x2c-TZVPPall and diffuse functions. The polarisability is the electronic part alone, from the dipole in small static fields."}, "checks_against_measurements": ["On 13 measured peak cross sections of main-group molecules (etchants, CO2 and halides of Si, Ga, Ge and Sn), BEB on Hartree–Fock's levels is off by a mean of 1.54 Å² (20.6%), and it misses the limits that were set beforehand (20% in values, 50% in their differences, and 85% of those with the right sign). Its mean signed error is -9.8%, and its largest is 3.71 Å². Its differences between related molecules are 38% off, and 10 of the 11 that are clearly not zero have the right sign. On those 13, BEB on G₀W₀'s levels is off by 22.7%, and misses the limits too. On 7 more (alcohols, oxides of nitrogen and C2H2), which are too few to judge, the two are off by 12.5% and 20.6%, or 16.1% and 19.5% with a rough value for SiMe4.", "The rates, and the cross sections away from the peak, aren't checked.", "On 240 measured photoelectron bands up to 20 eV, of 50 small closed-shell molecules with no metal (matched in order), G₀W₀ is off by a mean of 0.24 eV (1.6%) and at most 1.0 eV, which passes the limit of 3% that was set beforehand. On 58 measured first bands of closed shells, many with heavy atoms, G₀W₀ is off by a mean of 0.15 eV (1.3%) and at most 0.5 eV, which passes the limit of 3% that was set beforehand. Radicals' aren't checked.", "On 16 measured polarisabilities (of hydrides, halides, three metallocenes and OsO4), ωB97M-V is off by a mean of 0.31 Å³ (3.6%), which passes the limit of 6% that was set beforehand, as do its trends. Its mean signed error is -2.2%, and its largest is 0.93 Å³. Its differences between related molecules are 11% off, and 23 of the 23 that are clearly not zero have the right sign."], "vertical_ionisation_energy_eV": {"ωB97M-V": 11.3, "PBE0-D3(BJ)": 11.29, "r²SCAN-D4": 11.26, "B2GP-PLYP-D3(BJ)": 11.39, "CCSD(T)": 11.52}, "Hartree–Fock_orbitals_[binding_eV,kinetic_eV,electrons]": [[11.2, 28.6, 4, "moved to the ionisation energy"], [18.5, 33.3, 2], [20.8, 32.8, 2], [28.1, 48.7, 2], [305.8, 435.8, 4]], "BEB_cross_section_Å²": {"12 eV": 0.146, "15 eV": 0.783, "20 eV": 1.67, "30 eV": 3.06, "50 eV": 4.21, "70 eV": 4.44, "100 eV": 4.29, "200 eV": 3.37, "500 eV": 1.96, "1000 eV": 1.19}, "its_peak": {"eV": 72, "Å²": 4.44}, "BEB_rate_coefficient_for_Maxwellian_electrons_m³_per_s": {"kT = 2 eV": {"value": 1e-16, "with_the_methods'_highest_and_lowest_ionisation_energies": [9.1e-17, 1.1e-16]}, "kT = 3 eV": {"value": 9.2e-16, "with_the_methods'_highest_and_lowest_ionisation_energies": [8.3e-16, 9.4e-16]}, "kT = 5 eV": {"value": 6.1e-15, "with_the_methods'_highest_and_lowest_ionisation_energies": [5.7e-15, 6.2e-15]}, "kT = 10 eV": {"value": 3.1e-14, "with_the_methods'_highest_and_lowest_ionisation_energies": [3e-14, 3.1e-14]}}, "on_G₀W₀'s_levels": {"G₀W₀_levels_[binding_eV,kinetic_eV,electrons,make-up]": [[11.4, 30.2, 4, "96% C 2p"], [17.3, 34.2, 2, "62% C 2p, 31% H 1s"], [19.3, 33.7, 2, "38% C 2p, 34% H 1s"], [24.6, 49.3, 2, "70% C 2s"], [279.7, 435.3, 4, "99% C 1s", "DFT's"]], "BEB_cross_section_Å²": {"12 eV": 0.113, "15 eV": 0.718, "20 eV": 1.64, "30 eV": 3.13, "50 eV": 4.34, "70 eV": 4.57, "100 eV": 4.43, "200 eV": 3.49, "500 eV": 2.03, "1000 eV": 1.23}, "its_peak": {"eV": 72, "Å²": 4.58}, "BEB_rate_coefficient_for_Maxwellian_electrons_m³_per_s": {"kT = 2 eV": 9.5e-17, "kT = 3 eV": 8.6e-16, "kT = 5 eV": 5.9e-15, "kT = 10 eV": 3.1e-14}, "agreement": "Its first level, at 11.42 eV, is 1% above ωB97M-V's vertical ionisation energy. Its peak is 3% above that on Hartree–Fock's levels, and its rate at kT = 3 eV is 6% below theirs."}, "in_ωB97M-V": {"dipole_moment_D": 0.0, "mean_polarisability_Å³": 3.48}, "atoms_in_ωB97X-D3(BJ)_Å": "C 0.000 0.000 0.000; C 1.067 0.420 0.341; H -0.951 -0.374 -0.304; H 2.017 0.794 0.645", "run_times": ["ωB97X-D3(BJ) relaxations of a neutral species, with its vibrations, and its single points in four functionals and with spin–orbit coupling, and its ions at that structure, its Hartree–Fock orbitals and its dipole in small fields, in PySCF (4 atoms): 24 s on 4 vCPUs (AMD EPYC).", "ωB97X-D3(BJ) single points of a neutral and its cation, with the neutral's Hartree–Fock orbitals and G0W0 levels, in PySCF (4 atoms): 9 s on 4 vCPUs (AMD EPYC)."]}